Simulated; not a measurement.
{"formula": "TiHg", "space_group": "P4/mmm", "property": "magnetic moments under pressure", "method": {"name": "r²SCAN, from cells of slightly less and more volume with the shape and atoms relaxed, at 0 K", "program": "dft", "known_error": "In our tests of r²SCAN on three strongly magnetic metals, the net moment's fall with pressure was within 12% of the measured one in two of them, but three times too small in YFe₂, and in 29 crystals whose d ln m/d ln V was 1 or more, another meta-GGA found no magnetic order in half, and typically differed by a factor of two in the rest."}, "notes": ["The values leave out spin–orbit coupling.", "The remaining notes are on the crystal's structure and ground state.", "r²SCAN can give a metal moments that are too large, or that the real one lacks, and can choose the wrong order."], "structure": {"cell": {"a": 3.013, "c": 4.099}, "sites": [["Ti", "1a", 0, 0, 0], ["Hg", "1d", 0.5, 0.5, 0.5]], "relaxed_in": "r²SCAN", "starting_structure": "a measured one from the Crystallography Open Database"}, "values": {"log_moment_slope_with_log_volume": 1.0, "hydrostatic_bulk_modulus_GPa": 113}, "ground_state": {"method": "r²SCAN", "program": "dft", "energy_above_hull_meV_per_atom": 0, "magnetic_order": "antiferromagnetic"}, "notes_on_the_results": {"notes": ["With 2% less and more volume (steps of 0.02 in ln V), and the shape and atoms relaxed, in the same magnetic order, the pressure changes by +2.37 and −2.14 GPa, which is a bulk modulus of 113 GPa. Each 1% of volume changes a by 0.33% and c by 0.34%.", "The integral of the spin density's size, which is 0.63 μB per atom, changes by −1.93% when squeezed and by +2.07% when stretched, so d ln m/d ln V is 1.00."]}, "run_times": {"this_property": ["r²SCAN relaxation in a fixed cell, 7 runs (4 atoms, 2,890 k-points, spin-polarised, 1 step): 8 to 11 s each on 16 vCPUs (AMD EPYC), summing to 68 s."]}}